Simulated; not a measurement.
{"formula": "PbMgIn2Br6", "space_group": "R3", "property": "band gap", "method": {"name": "HSE06, without phonons or spin–orbit coupling, but for the values that name the coupling", "program": "dft", "known_error": "In our tests on ten halides of Tl or Pb, HSE06 without spin–orbit coupling missed the measured gap by 0.3 eV on average, either way."}, "notes": ["The change that spin–orbit coupling makes to the gap is from HSE06 made self-consistent with it.", "In our tests on five halides of Tl or Pb, HSE06's gap with the coupling was 0.4 to 1.0 eV narrower than the measured one.", "Coordinates of k are in the reciprocal axes of the conventional cell."], "structure": {"cell": {"a": 7.846, "c": 18.437}, "sites": [["Pb", "3a", 0, 0, 0], ["Mg", "3a", 0, 0, 0.4986], ["In", "3a", 0, 0, 0.2717], ["In", "3a", 0, 0, 0.7713], ["Br", "9b", 0.017, 0.424, 0.2408], ["Br", "9b", 0.094, 0.7242, 0.0771]], "relaxed_in": "r²SCAN+rVV10", "starting_structure": "a calculated one from the Alexandria database"}, "values": {"band_gap_eV": 3.47, "gap_type": "indirect", "valence_top_at": "zone-boundary point k = (0, 0, 1.5)", "conduction_bottom_at": "zone-boundary point k = (0.5, 0, 0.5)", "least_direct_gap_eV": 3.51, "least_direct_gap_at": "zone-boundary point k = (0, 0, 1.5)", "band_gap_with_spin_orbit_eV": 3.06, "least_direct_gap_with_spin_orbit_eV": 3.17}, "ground_state": {"method": "r²SCAN+rVV10", "program": "dft", "energy_above_hull_meV_per_atom": 67, "band_gap_eV": 3.06, "band_gap_with_spin_orbit_eV": 2.64, "magnetic_order": "none"}, "run_times": {"this_property": ["HSE06 single point with band energies, 2 runs (10 atoms, 16 k-points): 15 s (bands at 2 k-points) and 23 s (bands at 3 k-points) on 16 vCPUs (Intel Xeon).", "HSE06+SOC single point with band energies (10 atoms, 16 k-points, bands at 3 k-points): 3.4 min on 16 vCPUs (Intel Xeon).", "Together these used 64 vCPU-minutes."]}}